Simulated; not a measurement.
{"formula": "Rb2BiPuO6", "space_group": "Fm-3m", "property": "band gap", "method": {"name": "HSE06, without phonons or spin–orbit coupling", "program": "dft", "known_error": "We have no test on such magnets, and in our tests on four magnetic dioxides of actinides HSE06 missed the measured gap by 0.3 eV on average."}, "notes": ["Whether the gap is direct is judged in the zone of the magnetic cell, which is twice as large as the crystal's primitive cell and folds its bands.", "Spin–orbit coupling, which is left out, may narrow this gap.", "In our tests on 266 insulators with bismuth, it took 0.45 eV off the gap in the median, and up to 1.7.", "HSE06 with spin–orbit coupling isn't set up here for magnets.", "The remaining notes are on the crystal's structure and ground state.", "A partly filled 5f shell has several states in r²SCAN, and a calculation can end in one that is up to 0.1 eV per atom above the lowest, with another gap and another ranking of the magnetic orders.", "r²SCAN puts the filled 5f levels of plutonium too high and the empty ones too low, so the real gap may be much wider than r²SCAN's, as it was by 1.5 to 2 eV in our tests of three dioxides.", "The ground state's two gaps alone don't show whether spin–orbit coupling has inverted the bands.", "r²SCAN can choose the wrong magnetic order, or give one to a crystal that really has none."], "caution": "The crystal's structure or ground state is in some doubt; see the notes after the results.", "structure": {"cell": {"a": 8.684}, "sites": [["Rb", "8c", 0.25, 0.25, 0.25], ["Bi", "4a", 0, 0, 0], ["Pu", "4b", 0.5, 0.5, 0.5], ["O", "24e", 0.2678, 0, 0]], "relaxed_in": "r²SCAN", "starting_structure": "a calculated one from the Alexandria database"}, "values": {"band_gap_eV": 2.08, "gap_type": "indirect", "least_direct_gap_eV": 2.27, "band_gap_with_spin_orbit_eV": null}, "ground_state": {"method": "r²SCAN", "program": "dft", "energy_above_hull_meV_per_atom": 0, "band_gap_eV": 1.39, "band_gap_with_spin_orbit_eV": 0.85, "magnetic_order": "antiferromagnetic"}, "notes_on_the_results": {"notes": ["The remaining notes are on the crystal's structure and ground state.", "The ground state's moments on plutonium are the spins alone, without the orbital moments that spin–orbit coupling brings. The real moments on plutonium, and their order, may be quite different, or they may vanish."]}, "run_times": {"this_property": ["HSE06 single point with band energies (20 atoms, 25 k-points, bands at 3 k-points, spin-polarised): 2.4 min on 16 vCPUs (AMD EPYC).", "PBEsol+U single point, 2 runs (20 atoms, 16 k-points, spin-polarised): 11 to 13 s each on 4 vCPUs (AMD EPYC).", "PBEsol+U search for the lowest filling of the orbitals (20 atoms, 16 k-points, spin-polarised, light settings): 9 s on 4 vCPUs (AMD EPYC).", "HSE06 single point (20 atoms, 25 k-points, spin-polarised): 1.7 min on 16 vCPUs (AMD EPYC).", "Together these used 69 vCPU-minutes."]}}